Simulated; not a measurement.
{"step": "AlH(CH3)2* → Al(CH3)2* + H*", "covered_by": "CH3*, 8 in the cell, or 7.9 a nm²", "face": "RhAl(110)", "about": "Part of a network of reactions for the thermal atomic layer deposition of RhAl on itself. The slab was cut from the crystal at rev-vdW-DF2's lattice (a = 2.990 Å), and is 6.4 Å thick, with its lowest 50% of atoms held and Al and Rh outermost. In rev-vdW-DF2 it had the lowest surface energy of 8 endings of 5 low-index faces that aren't polar, each in its smallest cell, at chemical potentials midway between those of the film's equilibria with its two neighbouring solids. In rev-vdW-DF2's tests of this slab with Cl, CO and an adatom, a finer k-mesh than the energies' moved an energy of adsorption by up to 0.04 eV (2.3%), a wider cell (where the site was the same) by 0.009 eV (0.5%), and more held layers by 0.06 eV (3.7%), where the percentages are of those energies' mean size.", "method": "Plane-wave PAW DFT in our DFT code. rev-vdW-DF2 made the structures and vibrations, from starts that learned potentials proposed, and r²SCAN+rVV10, optB88-vdW and RPBE are single points on those structures. optB88-vdW is close kin to rev-vdW-DF2, so their agreement shows little. RPBE has no dispersion, so it binds large fragments too weakly, to the slab and to each other. A star marks what is adsorbed. Energies are electronic, with no zero-point energy unless they say so. PET-MAD ran with D3 dispersion. The slab is Al32Rh32, with its lowest 32 atoms held, in a cell of 1.01 nm² by 25 Å, with a dipole correction. Its k-mesh is 2×2 shifted for structures and 3×3 for energies, which are extrapolated from a Gaussian smearing of 0.2 eV. Each energy had a search for lower electronic states. rev-vdW-DF2's also tested for a magnet, and the other methods have spin only where it found one. In a bond or a structure the slab's atoms are marked (s) and the layer's (l), and z is from the slab's highest atom under the layer alone. Atoms count as bonded within 1.22 times the sum of their covalent radii plus 0.1 Å, and hollows of different stacking aren't told apart. Wavenumbers are with the slab held still, so by the reduced mass the stretch of a bond to one of its atoms is too low, by up to about half where that atom is much the lighter. The layer is held still too, so the stretch of a heavy atom's bond to one of its light atoms can be several times too low. The layer's copies are spectators, and whatever the equation names is added to them. Every structure has that same count, which stay whole on the slab but are arranged anew, and its energy is taken against the layer alone, as its own search arranged it, which needn't be the lowest way. What is added can squeeze the spectators into the rest of a small cell, which can cost more than on a wide face at this coverage. Only a metal atom that is added, bare or in a complex, may bond to spectators, and not if one of its ligands is their like. Any other bond to one counts as another species, and so as another step. Whether such a layer would form, or last at a process's temperature, isn't tested here. Each reactant and product is at its lowest found, in a cell of its own with the whole layer. But AlH(CH3)2* was sought by landing the free molecule, so a lower form may lie behind a barrier. A path may pass through such a form, and the values still count from the given one.", "the_layer_alone_in_rev-vdW-DF2": {"copies_by_their_bonds": {"C to 1 Rh": 8}}, "search": "The learned potential PET-MAD began 18 scans and 40 guesses with the bonds half made, tried tops in 80 further arrangements of the spectators, and refined the lowest. A further search put DFT's top on the clean face among the spectators. DFT tried only the lowest few paths, and a lower one may exist. Moves between sites, of the spectators too, are taken to be faster than the step.", "known_errors": ["Against 15 barriers of small molecules on Ru, Rh, Ir and NiAl, derived from measurements (three are those of functionals that match molecular beams, one of them RPBE), the mean absolute error was 0.41 eV (46% of the mean size) in rev-vdW-DF2, 0.50 (55%) in r²SCAN+rVV10, 0.35 (39%) in optB88-vdW and 0.16 (18%) in RPBE. On average rev-vdW-DF2 put the 7 from the gas 0.56 eV (77%) too low, the 5 splittings on the surface 0.29 eV (31%) too low and the 3 recombinations 0.28 eV (22%) too high. In rev-vdW-DF2, 29 differences between them of over 0.2 eV (0.87 on average) were 58% off, and 86% had the right sign. So rev-vdW-DF2 missed our pass mark (0.2 eV and 25%, with differences under 50% off and 85% right in sign). RPBE met it. Trends between faces are barely tested. No measured case had a halogen, a precursor or a large ligand, or was on Mo or a silicide.", "In all 26 whole reactions that were checked against tabulated enthalpies (of metal halides, carbonyls and RuO₄), all four methods put the way from the gaseous precursor to the film too far uphill, by a mean 1.6 to 1.9 eV a molecule (47% to 57% of the mean size). Their spread doesn't show this error, and how it's shared among the steps is unknown.", "That check is of clean faces. Among spectators only two values were checked, water's binding among O on Ru and CO's barrier to burning among O on Rh (with 0.44 of a layer, against the measured 0.5), and the mean absolute error was 0.18 eV (20% of the mean size) in rev-vdW-DF2, 0.33 (37%) in r²SCAN+rVV10, 0.18 (21%) in optB88-vdW and 0.27 (30%) in RPBE. These are too few for a pass.", "A lower arrangement may exist. A fragment that is no step's reactant has seldom had such a start.", "Of 161 random states and tops on covered faces, a search twice as long from another seed found one lower by over 0.1 eV for 29 (18%), by 1.12 eV at most, and only a higher one for 25. It found one for 1 of the 2 that had none.", "In 14 random cases with no spin in the narrower cells, VASP's r²SCAN+rVV10 gave the saddles' heights over their two ends within 0.008 eV of this program's on average (1.0% of their mean size), and 0.04 eV at worst."], "outcome": "The top is a saddle that was converged on DFT's forces, with a negative curvature along its mode. DFT relaxations from its two sides gave the structures before and after it. Those could stop at 0.05 eV/Å, so either may be a shelf and no true minimum.", "top_above_the_reactants_eV": {"covered": {"rev-vdW-DF2": 0.29, "r²SCAN+rVV10": 0.03, "optB88-vdW": 0.28, "RPBE": 1.17, "range": "1.14 eV, 258% of their mean size (0.26 eV without RPBE)"}, "clean": {"rev-vdW-DF2": 0.05, "r²SCAN+rVV10": 0.05, "optB88-vdW": 0.06, "RPBE": 0.04}}, "top_above_the_free_molecule_eV": {"covered": {"rev-vdW-DF2": -0.22, "r²SCAN+rVV10": -0.58, "optB88-vdW": -0.33, "RPBE": 1.26, "range": "1.84 eV, 308% of their mean size (0.36 eV without RPBE)", "signs": "differ, but only by RPBE's"}, "clean": {"rev-vdW-DF2": -2.38, "r²SCAN+rVV10": -2.67, "optB88-vdW": -2.3, "RPBE": -1.65}}, "top_above_the_products_eV": {"covered": {"rev-vdW-DF2": 0.61, "r²SCAN+rVV10": 0.93, "optB88-vdW": 0.35, "RPBE": 0.54, "range": "0.58 eV, 95% of their mean size (0.58 eV without RPBE)"}, "clean": {"rev-vdW-DF2": 0.03, "r²SCAN+rVV10": 0.11, "optB88-vdW": -0.06, "RPBE": -0.09}}, "reaction_energy_eV": {"covered": {"rev-vdW-DF2": -0.32, "r²SCAN+rVV10": -0.9, "optB88-vdW": -0.07, "RPBE": 0.64, "range": "1.54 eV, 319% of their mean size (0.83 eV without RPBE)", "signs": "differ, but only by RPBE's"}, "clean": {"rev-vdW-DF2": 0.02, "r²SCAN+rVV10": -0.07, "optB88-vdW": 0.12, "RPBE": 0.13}}, "rise_of_the_top_from_the_clean_face_eV": {"rev-vdW-DF2": 2.17, "r²SCAN+rVV10": 2.09, "optB88-vdW": 1.97, "RPBE": 2.91, "range": "0.94 eV, 41% of their mean size (0.20 eV without RPBE)", "signs": "agree"}, "rates": {"about": "By transition-state theory, at kT/h over the highest in free energy of the top and the two sides, with no tunnelling, diffusion or count of equivalent paths. Where two fragments meet, a constant is per site, and is to be multiplied by both coverages. The adsorbate's atoms vibrate harmonically on a rigid slab, with imaginary modes and those under 50 cm⁻¹ raised to that, which understates the entropy of what is loosely bound. They leave out the layer's own vibrations and the entropy of its arrangements.", "°C": [200, 300, 400], "forward": {"rev-vdW-DF2_zero_point_change_to_the_top_eV": 0.02, "rev-vdW-DF2_prefactor_over_the_top_at_300_°C_per_s": "5.4e+10", "log10_rate_constant_per_s": {"rev-vdW-DF2": [7.5, 8.0, 8.4], "r²SCAN+rVV10": [10.2, 10.3, 10.3], "optB88-vdW": [7.6, 8.1, 8.5], "RPBE": [-1.9, 0.2, 1.8], "range": [12.1, 10.1, 8.5], "range_without_RPBE": [2.7, 2.3, 1.9]}}, "backward": {"rev-vdW-DF2_zero_point_change_to_the_top_eV": -0.02, "rev-vdW-DF2_prefactor_over_the_top_at_300_°C_per_s": "3.1e+12", "log10_rate_constant_per_s": {"rev-vdW-DF2": [6.2, 7.4, 8.2], "r²SCAN+rVV10": [2.8, 4.5, 5.7], "optB88-vdW": [9.0, 9.7, 10.1], "RPBE": [7.0, 8.0, 8.7], "range": [6.2, 5.2, 4.4], "range_without_RPBE": [6.2, 5.2, 4.4]}}, "from_the_gas": {"about": "Of an ideal gas that is trapped at every collision, and then either leaves or takes this step, on 15 sites a nm². It assumes a free way to where the path begins, which may be a ready hole in the layer, so the real chance may be orders of magnitude lower.", "collisions_per_site_and_s_at_10_Pa": [11000.0, 9600.0, 8900.0], "log10_chance_per_collision_if_the_way_in_is_free": {"rev-vdW-DF2": [-4.7, -4.8, -5.0], "r²SCAN+rVV10": [-0.9, -1.7, -2.2], "optB88-vdW": [-3.5, -3.9, -4.1], "RPBE": [-20.4, -17.8, -16.0], "range": [19.5, 16.1, 13.8], "range_without_RPBE": [3.8, 3.1, 2.8]}}}, "in_rev-vdW-DF2": {"apart": {"AlH(CH3)2*": "it lies clear of the slab", "Al(CH3)2*": "Al to 1 Rh", "H*": "H to 1 Al and 2 Rh"}, "along_the_path": {"before": {"eV_against_the_top_on_the_structures_mesh": -0.14, "parting_Al1–H10_Å": 1.95, "bonded": "Al to 2 Al and 2 Rh; H to 1 Rh"}, "top": {"eV_against_the_top_on_the_structures_mesh": 0.0, "parting_Al1–H10_Å": 2.61, "bonded": "Al to 2 Al and 2 Rh; H to 1 Rh"}, "after": {"eV_against_the_top_on_the_structures_mesh": -0.11, "parting_Al1–H10_Å": 3.16, "bonded": "Al to 2 Al and 2 Rh; H to 2 Rh"}}, "at_the_top": {"bonds_to_the_slab_Å": {"Al1–Rh(s)": [2.62, 2.72], "Al1–Al(s)": [3.04, 3.06], "H10–Rh(s)": [1.62]}, "own_bonds_Å": {"Al1–C2": 2.0, "Al1–C6": 2.0}, "bader_charge_e": 0.35, "bader_charges_e": {"Al1": 1.99, "C2": -0.67, "C6": -0.67}, "work_function_eV": {"the_layer_alone": 4.65, "with_it": 4.88}, "wavenumbers_cm-1": "478i 103 128 143 165 183 212 253 326 383 408 534 563 593 608 643 701 1153 1171 1387 1401 1404 1425 1918 2914 2922 2975 2985 3046 3054", "to_the_nearest_spectators_Å": ["H9–H(l) 1.85", "H3–H(l) 1.89", "H3–H(l) 1.93"], "structure_Å": "Al1 0.00 0.00 2.16; C2 -1.35 0.68 3.47; H3 -2.04 1.49 3.20; H4 -1.96 -0.17 3.84; H5 -0.76 1.04 4.33; C6 1.19 -0.89 3.51; H7 1.31 -0.14 4.30; H8 0.62 -1.72 3.95; H9 2.19 -1.26 3.26; H10 1.43 1.99 1.27; Al(s) -1.78 1.17 -0.04; Al(s) 1.65 -1.24 -0.06; Rh(s) -0.85 -1.17 -0.14; Rh(s) 0.82 1.20 -0.01; H(l) 1.87 -2.71 2.17; H(l) -3.53 0.78 2.27; H(l) -3.37 2.61 2.36"}}, "notes": ["AlH(CH3)2* is bound differently on the clean face (Al to 2 Al and 2 Rh; H to 1 Rh), so the two faces' values are of unlike states.", "On the clean face, the Al–H distance is already 2.03 Å in the minimum before the saddle, which is past what counts as a bond. ", "Where a top lies below the reactants or the products, the barrier is only the rise to the higher of those."], "doubts": ["The barrier to getting through the layer from the gas has no estimate here, and may be what limits this step."], "notes_on_the_results": {"doubts": ["AlH(CH3)2* on the clean face is 0.44 eV higher in rev-vdW-DF2 in the lowest pose found with no bond past the usual limit.", "The top, with the layer, moves an atom of the slab by about 0.77 Å, so it doesn't simply lie on the face as that was cut."]}, "run_times": ["a search for a fragment's layers with the learned potential PET-MAD (120 atoms): 3,419 s on 16 vCPUs (AMD EPYC).", "anneals by molecular dynamics, and relaxations with a learned potential, and not DFT (96 atoms): 130 s on one shared H100.", "relaxations with a learned potential, and not DFT (96 atoms): 2 s on one shared H100.", "rev-vdW-DF2 relaxation of a slab in our DFT code, 5 runs (96 atoms): 85 to 98 s each on 16 vCPUs (AMD EPYC, Intel Xeon).", "rev-vdW-DF2 single point on a slab in our DFT code, with a search for lower electronic states, 4 runs (96 to 106 atoms): 20 to 666 s each on 16 vCPUs (AMD EPYC, Intel Xeon).", "a search for a fragment's poses with the learned potential PET-MAD (74 atoms): 1,242 s on 16 vCPUs (Intel Xeon).", "a search for a step's saddles with the learned potential PET-MAD, 3 runs (74 to 106 atoms): 372 to 1,457 s each on 16 vCPUs (AMD EPYC, Intel Xeon).", "a search for a fragment's poses among spectators with the learned potential PET-MAD (106 atoms): 661 s on 16 vCPUs (Intel Xeon).", "rev-vdW-DF2 search for a saddle and its ends in our DFT code, with the learned potential PET-MAD choosing the steps, 3 runs (106 atoms): 230 to 649 s each on 16 vCPUs (AMD EPYC, Intel Xeon).", "r²SCAN+rVV10 single point on a slab in our DFT code, with a search for lower electronic states, 2 runs (96 to 106 atoms): 149 to 173 s each on 16 vCPUs (AMD EPYC, Intel Xeon).", "optB88-vdW single point on a slab in our DFT code, with a search for lower electronic states, 2 runs (96 to 106 atoms): 36 to 78 s each on 16 vCPUs (Intel Xeon).", "RPBE single point on a slab in our DFT code, with a search for lower electronic states, 2 runs (96 to 106 atoms): 35 to 44 s each on 16 vCPUs (AMD EPYC, Intel Xeon).", "rev-vdW-DF2 force constants of an adsorbate by finite differences in our DFT code, 2 runs (106 atoms): 310 to 513 s each on 16 vCPUs (AMD EPYC, Intel Xeon)."]}